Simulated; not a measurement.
{"subject": "A step of wet etching: the In–O bond of In(OH)₂(H₂O)–OIn(OH)₂(H₂O), attacked in water by NH₂OH, by its O, with 3 further water molecules", "context": "The cluster is a free molecule that stands for one site of In₂O₃, with no lattice to hold it. A metal starts with at most four neighbours here, fewer than it has in many solids, and so may react far more easily than its film. Its levels include its uptake of water, which is taken to be fast, so they aren't like for like with a nonmetal's. It can take up only the case's own few waters, which it shares with any second metal, so it may still have too few. The etchant is met in hydroxylamine strippers. Clusters and etchants are crossed systematically, so this needn't be a workable etch, and one step's rate isn't a film's etch rate.", "cluster_smiles": "[OH][In]([OH])(<-[OH2])[O:2][In:1]([OH])([OH])<-[OH2]", "etchant_smiles": "[OH:3]N", "numbered_atoms": "1 is the centre, 2 leaves it, and 3 or an atom like it attacks. Protons on N, O, S and halogens are free to move, so the names are of the starting forms.", "total_charge": 0, "method": {"search": "A learned potential (OrbMol-v2), with a correction for the solvent that we fitted to DFT, searched at random for the complexes, intermediates and saddles, with protons passing directly or by way of the other molecules. It kept only paths on which the named etchant breaks the named bond, though a water may bind the centre too, and which leave the cluster's other bonds whole. So an attack by another of the molecules, on another bond or on a capping group may be faster. It also left out structures with a further bridge to a metal, which can be much lower. Most of that search ran on a quicker network that we taught to copy the potential, which then refined the lowest. A second search tried more of the waters on each metal, and other ways of sharing them and their protons, at the minima and saddles of the likelier paths, and a third did so again at those that then seemed to decide the barrier. DFT converged those that seemed clearly lower, and ωB97M-V chose among them. B3LYP-D4 binds each of a metal's ligands about 10 kJ/mol more weakly than ωB97M-V. That, and its liking for H₃O⁺, were then allowed for in choosing those forms, the paths and the side wells. All structures are closed shells, so no path by way of radicals, or of the solid's own electrons and holes, was searched.", "structures_and_vibrations": "B3LYP-D4 in PySCF, in a C-PCM continuum of water with SMD's radii (but at least 2 Å for metals), then converged the lowest candidates, followed each saddle downhill to both its ends by relaxations in short steps, and gave the vibrations, by differences of its forces. Its basis is def2-SVP on H to F, and def2-TZVP on heavier atoms without the main groups' f functions, with diffuse functions on N, chalcogens and halogens. Every structure, vibration and energy here is from DFT or beyond. ", "energies": "Final energies are single points by PySCF, in the def2-TZVPD basis with density fitting, in SMD's continuum of water at 25 °C, with SMD18's radii for Br and I and at least 2 Å for each metal. Elements past Kr have def2's scalar-relativistic core potentials, and there is no other relativity, no spin–orbit coupling and no counterpoise correction. The second continuum is C-PCM, with 1.2 times the van der Waals radii (1.32 Å for H, and at least 2.4 Å for metals) and no surface tensions. The values in a vacuum are on the same structures. There most ions with two or more negative charges don't bind their last electrons, which only the basis holds in. CCSD(T) is a composite estimate of its basis limit in a vacuum, with ωB97M-V's solvation energy added: Hartree–Fock in quadruple zeta, MP2's correlation extrapolated from triple and quadruple zeta (both by PySCF), and Psi4's DLPNO-CCSD(T) less its local MP2 in triple zeta, with its normal cut-offs, but for a tight one on pairs and looser ones on triples. The bases are jun-cc-pV(n+d)Z for H, B to F and Al to Cl, cc-pwCVnZ for the d block, and aug-cc-pwCVnZ less its highest diffuse shell for the heavier p block, with core potentials from Cu on. The d block's outer cores and the heavier p block's d shells are correlated, and other cores are frozen. On 14 small reactions of ours, the local approximation was 0.014 eV (0.6% of their mean size) from canonical CCSD(T) on average, and at most 0.04 eV (3%), and bound every complex a little too weakly.", "charges_and_bond_orders": "Charges, Wiberg's bond orders (both in intrinsic atomic orbitals) and frontier levels are ωB97M-V's in SMD. Atoms are numbered by their lines in that point's own structure, and angles are in degrees.", "free_energies": "A free energy adds to each method's energy the zero-point and thermal terms of a rigid rotor and harmonic oscillator, with Grimme's free-rotor entropy for soft modes, at 1 mol/L. Each state is the lowest arrangement that was found for it, with no symmetry number or entropy of conformers, so values are for one bond. Changes of conformer and of hydrogen bonds, the moves of protons away from an intermediate's centre or within the reactants' and products' complexes, and a metal's uptake of water are all taken to be fast.", "barriers_and_rates": "The barrier is the largest rise in free energy along the path, from the separate reactants, their complex, or any intermediate that is reached before that rise's top. B3LYP-D4, with estimated thermal terms, judges which minima off the path are so reached. But where such a minimum seemed deep enough to raise the barrier, and its way in lay within about 30 kJ/mol of that top, ωB97M-V at 25 °C settles it for all methods. Every method's barrier is along the path that is lowest by ωB97M-V, which needn't be its own lowest. Rates are Eyring's, with no tunnelling or recrossing. The continuum is that of pure water at 25 °C at every temperature, which is a rough stand-in for a hot or concentrated bath, and its own entropy is counted in the energy. Bringing molecules together costs a gas's entropy here, so a barrier from the separate reactants probably grows too fast with temperature, by roughly 15 kJ/mol in 100 K, and these rates give no reliable activation energy."}, "known_errors": "These calculations missed their check against measurements, in every method. On 31 measured rates of molecules in water, ωB97M-V's barriers are 13 kJ/mol (17%) off on average, which is over a hundredfold in rate. It orders 49 of 53 clearly different pairs of molecules' rates rightly, but its differences are about as far off as the measured ones are large. Against 19 etch rates of Si, Ge and their compounds, each taken as one site's barrier, it's 27 kJ/mol (30%) off, and orders only 16 of 21 clear pairs rightly, so it doesn't predict selectivities. Its 22 activation energies are 30 kJ/mol (51%) too low on average. No molecule tested an oxidation, fluoride's attack on Si, or any bond of Si or Ge but Si–O, and nothing tested HfO₂, ZrO₂, a low-k film or any III–V compound but AlN. For metals, ωB97M-V's barriers are 15 kJ/mol (29%) too low on average for eight exchanges on dissolved Al and Ga. Against nine etch rates of metals' oxides they are 44 (54%) too low, and order only 8 of 14 clear pairs rightly. In our own tests, three new searches in place of the one, with an earlier and less thorough way of following them up, moved 102 barriers by 4 kJ/mol (6%) on average, 13 of them by over 10, and by at most 26. Converging and vibrating the structures again in a triple-zeta basis on every atom moved 21 smaller cases' barriers by 1.2 kJ/mol (1.4%) on average, and by at most 4. The forces leave out the grid's response. Adding it, on a finer grid, moved 34 structures' free energies by 0.3 kJ/mol on average (0.4% of a typical barrier), and by at most 3.", "separate_reactants": {"about": "The zero of every level is the cluster alone at 1 mol/L, and the etchant together with its waters at 1 mol/L, each in the continuum. The cluster's form has OH(In) and OH(In)(In) in place of the named form's O(In)(In) and OH₂(In), since none was found that is clearly lower by ωB97M-V. Its metal has taken up no more water there, so the other levels include any that it then binds.", "cluster": {"centre": "In6", "centre's_charge": 1.66, "centre's_neighbours": [{"atoms": "In6–O5", "group": "OH(In), which leaves", "length_ang": 2.16, "bond_order": 0.38, "charge": -0.91, "hydrogen_bonds_accepted": 0}, {"atoms": "In6–O7", "group": "OH", "length_ang": 2.063, "bond_order": 0.56, "charge": -0.96, "hydrogen_bonds_accepted": 1, "angle_from_the_leaving_atom": 94}, {"atoms": "In6–O8", "group": "OH", "length_ang": 2.091, "bond_order": 0.5, "charge": -0.92, "hydrogen_bonds_accepted": 1, "angle_from_the_leaving_atom": 99}, {"atoms": "In6–O9", "group": "OH", "length_ang": 2.041, "bond_order": 0.64, "charge": -0.98, "hydrogen_bonds_accepted": 0, "angle_from_the_leaving_atom": 112}], "highest_filled_eV": -10.6, "lowest_empty_eV": -0.136}, "etchant_with_its_waters": {"molecules": "H₃NO + 3 H₂O", "highest_filled_eV": -10.059}}, "mechanism": "binding first: the metal takes a new group, beside its waters or in place of one, and the bond breaks afterwards", "lowest_path_found": [{"point": "the reactants' complex", "molecules": "In₂H₁₃O₁₀⁻ + H₄NO⁺", "free_energy_at_25_C_kJ_per_mol": {"ωB97M-V": -39.6, "PBE0-D3(BJ)": -30.1, "r²SCAN-D4": -57.5, "LC-ωPBE-D3(BJ)": -35.6, "ωB97M-V in C-PCM": -61.4}, "energy_without_thermal_terms_by_ωB97M-V_kJ_per_mol": -106.5, "centre": "In6", "centre's_charge": 1.59, "centre's_neighbours": [{"atoms": "In6–O5", "group": "OH(In), which leaves", "length_ang": 2.136, "bond_order": 0.41, "charge": -0.91, "hydrogen_bonds_accepted": 0}, {"atoms": "In6–O7", "group": "OH₂", "length_ang": 2.28, "bond_order": 0.28, "charge": -0.77, "hydrogen_bonds_accepted": 0, "angle_from_the_leaving_atom": 84}, {"atoms": "In6–O8", "group": "OH", "length_ang": 2.07, "bond_order": 0.59, "charge": -1.0, "hydrogen_bonds_accepted": 0, "angle_from_the_leaving_atom": 130}, {"atoms": "In6–O9", "group": "OH", "length_ang": 2.113, "bond_order": 0.44, "charge": -0.91, "hydrogen_bonds_accepted": 2, "angle_from_the_leaving_atom": 100}, {"atoms": "In6–O12", "group": "OH", "length_ang": 2.16, "bond_order": 0.42, "charge": -0.92, "hydrogen_bonds_accepted": 1, "angle_from_the_leaving_atom": 91}]}, {"point": "saddle 1", "what": "Between the two ends of its descents, In6–N11 forms.", "unstable_mode_per_cm": "79i", "that_mode_mostly_changes": ["In6–N11"], "free_energy_at_25_C_kJ_per_mol": {"ωB97M-V": -33.5, "PBE0-D3(BJ)": -10.6, "r²SCAN-D4": -37.9, "LC-ωPBE-D3(BJ)": -21.8, "ωB97M-V in C-PCM": -54.5}, "energy_without_thermal_terms_by_ωB97M-V_kJ_per_mol": -98.6, "centre": "In6", "centre's_charge": 1.56, "centre's_neighbours": [{"atoms": "In6–O5", "group": "OH(In), which leaves", "length_ang": 2.157, "bond_order": 0.37, "charge": -0.9, "hydrogen_bonds_accepted": 0}, {"atoms": "In6–O7", "group": "OH₂", "length_ang": 2.396, "bond_order": 0.22, "charge": -0.72, "hydrogen_bonds_accepted": 0, "angle_from_the_leaving_atom": 174}, {"atoms": "In6–O8", "group": "OH", "length_ang": 2.107, "bond_order": 0.48, "charge": -0.93, "hydrogen_bonds_accepted": 1, "angle_from_the_leaving_atom": 90}, {"atoms": "In6–O9", "group": "OH", "length_ang": 2.107, "bond_order": 0.43, "charge": -0.88, "hydrogen_bonds_accepted": 2, "angle_from_the_leaving_atom": 91}, {"atoms": "In6–N11", "group": "NH₂(O)", "length_ang": 3.116, "bond_order": 0.1, "charge": -0.44, "hydrogen_bonds_accepted": 0, "angle_from_the_leaving_atom": 68}, {"atoms": "In6–O13", "group": "OH", "length_ang": 2.062, "bond_order": 0.59, "charge": -1.0, "hydrogen_bonds_accepted": 0, "angle_from_the_leaving_atom": 101}]}, {"point": "intermediate 1", "what": "an intermediate with the bond whole, and a new group other than water on the metal", "molecules": "In₂H₁₅NO₁₀ + H₂O", "free_energy_at_25_C_kJ_per_mol": {"ωB97M-V": -66.2, "PBE0-D3(BJ)": -55.9, "r²SCAN-D4": -80.3, "LC-ωPBE-D3(BJ)": -62.4, "ωB97M-V in C-PCM": -93.3}, "energy_without_thermal_terms_by_ωB97M-V_kJ_per_mol": -137.0, "centre": "In6", "centre's_charge": 1.55, "centre's_neighbours": [{"atoms": "In6–O5", "group": "OH(In), which leaves", "length_ang": 2.186, "bond_order": 0.36, "charge": -0.9, "hydrogen_bonds_accepted": 0}, {"atoms": "In6–O7", "group": "OH", "length_ang": 2.137, "bond_order": 0.46, "charge": -0.96, "hydrogen_bonds_accepted": 1, "angle_from_the_leaving_atom": 164}, {"atoms": "In6–O8", "group": "OH₂", "length_ang": 2.256, "bond_order": 0.29, "charge": -0.76, "hydrogen_bonds_accepted": 0, "angle_from_the_leaving_atom": 83}, {"atoms": "In6–O9", "group": "OH₂", "length_ang": 2.256, "bond_order": 0.29, "charge": -0.75, "hydrogen_bonds_accepted": 0, "angle_from_the_leaving_atom": 96}, {"atoms": "In6–N11", "group": "NH₂(O)", "length_ang": 2.351, "bond_order": 0.3, "charge": -0.41, "hydrogen_bonds_accepted": 0, "angle_from_the_leaving_atom": 87}, {"atoms": "In6–O13", "group": "OH", "length_ang": 2.122, "bond_order": 0.47, "charge": -0.95, "hydrogen_bonds_accepted": 1, "angle_from_the_leaving_atom": 93}]}, {"point": "saddle 2", "what": "Between the two ends of its descents, In6–O10 forms and In6–N11 breaks.", "unstable_mode_per_cm": "134i", "that_mode_mostly_changes": ["In6–O10", "In6–N11"], "free_energy_at_25_C_kJ_per_mol": {"ωB97M-V": -23.0, "PBE0-D3(BJ)": -2.9, "r²SCAN-D4": -33.0, "LC-ωPBE-D3(BJ)": -12.7, "ωB97M-V in C-PCM": -40.5}, "energy_without_thermal_terms_by_ωB97M-V_kJ_per_mol": -78.1, "centre": "In6", "centre's_charge": 1.57, "centre's_neighbours": [{"atoms": "In6–O5", "group": "OH(In), which leaves", "length_ang": 2.161, "bond_order": 0.39, "charge": -0.9, "hydrogen_bonds_accepted": 0}, {"atoms": "In6–O7", "group": "OH", "length_ang": 2.078, "bond_order": 0.57, "charge": -1.0, "hydrogen_bonds_accepted": 0, "angle_from_the_leaving_atom": 100}, {"atoms": "In6–O8", "group": "OH", "length_ang": 2.101, "bond_order": 0.48, "charge": -0.92, "hydrogen_bonds_accepted": 1, "angle_from_the_leaving_atom": 94}, {"atoms": "In6–O9", "group": "OH₂", "length_ang": 2.306, "bond_order": 0.27, "charge": -0.74, "hydrogen_bonds_accepted": 0, "angle_from_the_leaving_atom": 172}, {"atoms": "In6–O10", "group": "O(N)", "length_ang": 2.344, "bond_order": 0.21, "charge": -0.64, "hydrogen_bonds_accepted": 2, "angle_from_the_leaving_atom": 87}, {"atoms": "In6–N11", "group": "NH₂(O)", "length_ang": 2.288, "bond_order": 0.28, "charge": -0.46, "hydrogen_bonds_accepted": 0, "angle_from_the_leaving_atom": 88}]}, {"point": "intermediate 2", "what": "an intermediate with the bond whole, and a new group other than water on the metal", "molecules": "In₂H₁₅NO₁₀ + H₂O", "free_energy_at_25_C_kJ_per_mol": {"ωB97M-V": -49.6, "PBE0-D3(BJ)": -36.6, "r²SCAN-D4": -64.0, "LC-ωPBE-D3(BJ)": -43.3, "ωB97M-V in C-PCM": -70.3}, "energy_without_thermal_terms_by_ωB97M-V_kJ_per_mol": -126.5, "centre": "In6", "centre's_charge": 1.54, "centre's_neighbours": [{"atoms": "In6–O5", "group": "OH(In), which leaves", "length_ang": 2.229, "bond_order": 0.32, "charge": -0.89, "hydrogen_bonds_accepted": 1}, {"atoms": "In6–O7", "group": "OH", "length_ang": 2.134, "bond_order": 0.45, "charge": -0.94, "hydrogen_bonds_accepted": 1, "angle_from_the_leaving_atom": 90}, {"atoms": "In6–O8", "group": "OH", "length_ang": 2.089, "bond_order": 0.55, "charge": -1.01, "hydrogen_bonds_accepted": 0, "angle_from_the_leaving_atom": 164}, {"atoms": "In6–O9", "group": "OH₂", "length_ang": 2.335, "bond_order": 0.24, "charge": -0.74, "hydrogen_bonds_accepted": 0, "angle_from_the_leaving_atom": 80}, {"atoms": "In6–O10", "group": "O(N)", "length_ang": 2.214, "bond_order": 0.37, "charge": -0.69, "hydrogen_bonds_accepted": 0, "angle_from_the_leaving_atom": 82}, {"atoms": "In6–O13", "group": "OH₂", "length_ang": 2.283, "bond_order": 0.28, "charge": -0.77, "hydrogen_bonds_accepted": 0, "angle_from_the_leaving_atom": 89}]}, {"point": "saddle 3", "what": "Between the two ends of its descents, In6–O5 breaks.", "unstable_mode_per_cm": "94i", "that_mode_mostly_changes": ["O5–In6"], "free_energy_at_25_C_kJ_per_mol": {"ωB97M-V": -27.4, "PBE0-D3(BJ)": -20.9, "r²SCAN-D4": -44.0, "LC-ωPBE-D3(BJ)": -25.4, "ωB97M-V in C-PCM": -50.0}, "energy_without_thermal_terms_by_ωB97M-V_kJ_per_mol": -96.5, "note": "By ωB97M-V, with the thermal terms, it lies under a neighbouring minimum, and so is no barrier from that side.", "centre": "In6", "centre's_charge": 1.54, "centre's_neighbours": [{"atoms": "In6–O5", "group": "OH(In), which leaves", "length_ang": 2.959, "bond_order": 0.07, "charge": -0.93, "hydrogen_bonds_accepted": 1}, {"atoms": "In6–O7", "group": "OH", "length_ang": 2.121, "bond_order": 0.46, "charge": -0.92, "hydrogen_bonds_accepted": 1, "angle_from_the_leaving_atom": 82}, {"atoms": "In6–O8", "group": "OH", "length_ang": 2.083, "bond_order": 0.56, "charge": -1.02, "hydrogen_bonds_accepted": 0, "angle_from_the_leaving_atom": 166}, {"atoms": "In6–O9", "group": "OH", "length_ang": 2.11, "bond_order": 0.47, "charge": -0.93, "hydrogen_bonds_accepted": 2, "angle_from_the_leaving_atom": 66}, {"atoms": "In6–O10", "group": "O(N)", "length_ang": 2.204, "bond_order": 0.39, "charge": -0.7, "hydrogen_bonds_accepted": 0, "angle_from_the_leaving_atom": 73}, {"atoms": "In6–O13", "group": "OH₂", "length_ang": 2.288, "bond_order": 0.27, "charge": -0.76, "hydrogen_bonds_accepted": 0, "angle_from_the_leaving_atom": 93}]}, {"point": "the products' complex", "molecules": "InH₈NO₅ + InH₇O₅ + H₂O", "free_energy_at_25_C_kJ_per_mol": {"ωB97M-V": -23.9, "PBE0-D3(BJ)": -20.0, "r²SCAN-D4": -40.9, "LC-ωPBE-D3(BJ)": -22.9, "ωB97M-V in C-PCM": -40.4}, "energy_without_thermal_terms_by_ωB97M-V_kJ_per_mol": -96.1, "centre": "In6", "centre's_charge": 1.56, "centre's_neighbours": [{"atoms": "In6–O5", "group": "OH(In), which leaves", "length_ang": 3.438, "bond_order": 0, "charge": -0.95, "hydrogen_bonds_accepted": 1}, {"atoms": "In6–O7", "group": "OH", "length_ang": 2.115, "bond_order": 0.47, "charge": -0.92, "hydrogen_bonds_accepted": 1}, {"atoms": "In6–O8", "group": "OH", "length_ang": 2.068, "bond_order": 0.59, "charge": -1.0, "hydrogen_bonds_accepted": 0}, {"atoms": "In6–O9", "group": "OH", "length_ang": 2.109, "bond_order": 0.47, "charge": -0.91, "hydrogen_bonds_accepted": 2}, {"atoms": "In6–O10", "group": "O(N)", "length_ang": 2.208, "bond_order": 0.38, "charge": -0.7, "hydrogen_bonds_accepted": 0}, {"atoms": "In6–O13", "group": "OH₂", "length_ang": 2.288, "bond_order": 0.27, "charge": -0.76, "hydrogen_bonds_accepted": 0}]}], "barrier": {"at_25_C_kJ_per_mol": {"ωB97M-V": 43.2, "PBE0-D3(BJ)": 53.0, "r²SCAN-D4": 47.3, "LC-ωPBE-D3(BJ)": 49.7, "ωB97M-V in C-PCM": 52.9}, "range_over_the_methods_kJ_per_mol": 9.8, "that_range_as_percent_of_ωB97M-V's_barrier": 23, "by_ωB97M-V_it_runs": "from intermediate 1 to saddle 2", "its_parts_by_ωB97M-V_kJ_per_mol": {"energy_in_a_vacuum": 126.6, "the_continuum": -67.7, "zero_point_energy": -7.9, "thermal_enthalpy": 4.7, "minus_T_times_entropy": -12.5}, "the_same_rise_by_the_structures'_B3LYP-D4_kJ_per_mol": 56.9}, "rates": [{"celsius": 25, "barrier_by_ωB97M-V_kJ_per_mol": 43.2, "log10_of_the_rate_per_second_with_1_mol_per_L_of_etchant": {"ωB97M-V": 5.2, "PBE0-D3(BJ)": 3.5, "r²SCAN-D4": 4.5, "LC-ωPBE-D3(BJ)": 4.1, "ωB97M-V in C-PCM": 3.5}}, {"celsius": 80, "barrier_by_ωB97M-V_kJ_per_mol": 42.2, "log10_of_the_rate_per_second_with_1_mol_per_L_of_etchant": {"ωB97M-V": 6.6, "PBE0-D3(BJ)": 5.3, "r²SCAN-D4": 6.2, "LC-ωPBE-D3(BJ)": 5.8, "ωB97M-V in C-PCM": 5.1}}], "another_path": {"mechanism": "binding first: the metal takes a new group, beside its waters or in place of one, and the bond breaks afterwards", "points": ["the reactants' complex", {"point": "saddle 4", "what": "Between the two ends of its descents, In6–O10 forms and H18 moves from O10 to O3.", "unstable_mode_per_cm": "71i", "that_mode_mostly_changes": ["In6–O10"], "free_energy_at_25_C_kJ_per_mol": {"ωB97M-V": -22.5, "PBE0-D3(BJ)": -4.3, "r²SCAN-D4": -37.5, "LC-ωPBE-D3(BJ)": -14.7, "ωB97M-V in C-PCM": -39.9}, "energy_without_thermal_terms_by_ωB97M-V_kJ_per_mol": -83.4, "centre": "In6", "centre's_charge": 1.53, "centre's_neighbours": [{"atoms": "In6–O5", "group": "OH(In), which leaves", "length_ang": 2.155, "bond_order": 0.39, "charge": -0.91, "hydrogen_bonds_accepted": 0}, {"atoms": "In6–O7", "group": "OH", "length_ang": 2.154, "bond_order": 0.44, "charge": -0.98, "hydrogen_bonds_accepted": 1, "angle_from_the_leaving_atom": 90}, {"atoms": "In6–O9", "group": "OH₂", "length_ang": 2.325, "bond_order": 0.25, "charge": -0.75, "hydrogen_bonds_accepted": 0, "angle_from_the_leaving_atom": 80}, {"atoms": "In6–O10", "group": "OH(N)", "length_ang": 2.887, "bond_order": 0.09, "charge": -0.53, "hydrogen_bonds_accepted": 0, "angle_from_the_leaving_atom": 80}, {"atoms": "In6–O12", "group": "OH", "length_ang": 2.101, "bond_order": 0.53, "charge": -1.03, "hydrogen_bonds_accepted": 0, "angle_from_the_leaving_atom": 97}, {"atoms": "In6–O13", "group": "OH", "length_ang": 2.089, "bond_order": 0.54, "charge": -1.02, "hydrogen_bonds_accepted": 0, "angle_from_the_leaving_atom": 151}], "other_changing_bonds": [{"atoms": "O3–H18", "length_ang": 1.394, "bond_order": 0.27}, {"atoms": "O10–H18", "length_ang": 1.078, "bond_order": 0.57}], "other_imaginary_modes_counted_as_real_per_cm": ["75i"]}, "intermediate 2", "saddle 3", "the products' complex"], "barrier_at_25_C_kJ_per_mol": {"ωB97M-V": 43.7, "PBE0-D3(BJ)": 51.6, "r²SCAN-D4": 42.9, "LC-ωPBE-D3(BJ)": 47.7, "ωB97M-V in C-PCM": 53.4}}, "other_minima": [{"point": "intermediate 3", "what": "an intermediate with the bond whole, and a new group other than water on the metal", "molecules": "In₂H₁₅NO₁₀ + H₂O", "free_energy_at_25_C_kJ_per_mol": {"ωB97M-V": -43.2, "PBE0-D3(BJ)": -28.9, "r²SCAN-D4": -57.4, "LC-ωPBE-D3(BJ)": -34.7, "ωB97M-V in C-PCM": -63.8}, "energy_without_thermal_terms_by_ωB97M-V_kJ_per_mol": -112.2, "centre": "In6", "centre's_charge": 1.55, "centre's_neighbours": [{"atoms": "In6–O5", "group": "OH(In), which leaves", "length_ang": 2.189, "bond_order": 0.35, "charge": -0.91, "hydrogen_bonds_accepted": 0}, {"atoms": "In6–O8", "group": "OH₂", "length_ang": 2.32, "bond_order": 0.25, "charge": -0.75, "hydrogen_bonds_accepted": 0, "angle_from_the_leaving_atom": 158}, {"atoms": "In6–O9", "group": "OH", "length_ang": 2.095, "bond_order": 0.54, "charge": -1.02, "hydrogen_bonds_accepted": 0, "angle_from_the_leaving_atom": 99}, {"atoms": "In6–O10", "group": "OH(N)", "length_ang": 2.283, "bond_order": 0.28, "charge": -0.52, "hydrogen_bonds_accepted": 0, "angle_from_the_leaving_atom": 83}, {"atoms": "In6–O13", "group": "OH", "length_ang": 2.12, "bond_order": 0.48, "charge": -0.95, "hydrogen_bonds_accepted": 1, "angle_from_the_leaving_atom": 98}, {"atoms": "In6–O14", "group": "OH₂", "length_ang": 2.284, "bond_order": 0.28, "charge": -0.76, "hydrogen_bonds_accepted": 0, "angle_from_the_leaving_atom": 90}]}], "ways_into_side_wells": [{"from": "intermediate 2", "to": "intermediate 3", "point": "saddle 5", "what": "Between the two ends of its descents, H18 moves from O3 to O10.", "unstable_mode_per_cm": "385i", "that_mode_mostly_changes": ["O3–H18", "O10–H18"], "free_energy_at_25_C_kJ_per_mol": {"ωB97M-V": -42.6, "PBE0-D3(BJ)": -21.8, "r²SCAN-D4": -56.8, "LC-ωPBE-D3(BJ)": -33.5, "ωB97M-V in C-PCM": -56.8}, "energy_without_thermal_terms_by_ωB97M-V_kJ_per_mol": -90.5, "centre": "In6", "centre's_charge": 1.53, "centre's_neighbours": [{"atoms": "In6–O5", "group": "OH(In), which leaves", "length_ang": 2.175, "bond_order": 0.37, "charge": -0.91, "hydrogen_bonds_accepted": 0}, {"atoms": "In6–O7", "group": "OH₂", "length_ang": 2.271, "bond_order": 0.28, "charge": -0.77, "hydrogen_bonds_accepted": 0, "angle_from_the_leaving_atom": 89}, {"atoms": "In6–O8", "group": "OH₂", "length_ang": 2.345, "bond_order": 0.23, "charge": -0.76, "hydrogen_bonds_accepted": 0, "angle_from_the_leaving_atom": 85}, {"atoms": "In6–O9", "group": "OH", "length_ang": 2.104, "bond_order": 0.52, "charge": -1.03, "hydrogen_bonds_accepted": 0, "angle_from_the_leaving_atom": 168}, {"atoms": "In6–O10", "group": "OH(N)", "length_ang": 2.28, "bond_order": 0.29, "charge": -0.56, "hydrogen_bonds_accepted": 0, "angle_from_the_leaving_atom": 82}, {"atoms": "In6–O13", "group": "OH", "length_ang": 2.105, "bond_order": 0.53, "charge": -1.03, "hydrogen_bonds_accepted": 0, "angle_from_the_leaving_atom": 94}], "other_changing_bonds": [{"atoms": "O3–H18", "length_ang": 1.231, "bond_order": 0.4}, {"atoms": "O10–H18", "length_ang": 1.18, "bond_order": 0.44}], "other_imaginary_modes_counted_as_real_per_cm": ["90i"]}], "net_reaction": {"about": "That bond's reaction with the neutral reagent, between separate molecules in the continuum with no explicit water, each at 1 mol/L but for water, which is pure. The form of [OH][In]([OH])(<-[OH2])[O][In]([OH])([OH])<-[OH2] that is used has OH(In) and OH(In)(In) in place of the named form's O(In)(In) and OH₂(In), since none was found that is clearly lower by ωB97M-V. The form of N[O][In]([OH])([OH])<-[OH2] that is used has NH₃(O) and OH(In) in place of the named form's NH₂(O) and OH₂(In), since none was found that is clearly lower by ωB97M-V. Against eight measured equilibria, ωB97M-V's net reactions are 28 kJ/mol (109%) too favourable for the four in which HF replaces a borate's OH, and 6 (47%) off on average for the rest.", "smiles": "NO + [OH][In]([OH])(<-[OH2])[O][In]([OH])([OH])<-[OH2] >> N[O][In]([OH])([OH])<-[OH2] + [OH][In]([OH])([OH])<-[OH2]", "free_energy_at_25_C_kJ_per_mol": {"ωB97M-V": 20.5, "PBE0-D3(BJ)": 19.5, "r²SCAN-D4": 20.6, "LC-ωPBE-D3(BJ)": 17.6, "CCSD(T)": 19.2, "ωB97M-V in C-PCM": 23.8}, "energy_without_thermal_terms_by_ωB97M-V_kJ_per_mol": 37.8}, "other_saddles_or_held_points": {"about": "These are the structures' own B3LYP-D4 energies, with no thermal terms, above the reactants' complex. None is on the paths above.", "list": [{"between": ["the reactants' complex", "intermediate 3"], "is_a_saddle": true, "energy_kJ_per_mol": 31.7, "changing_bonds_ang": ["In–O 3.02"]}]}, "starts_in_the_search": 10608, "series": ["M(OH)₂(H₂O)–OM(OH)₂(H₂O), in which what changes is the element M", "In(OH)₂(H₂O) bound to a metal through O, in which what changes is the group that leaves", "In(OH)₂(H₂O)–OIn(OH)₂(H₂O) with each etchant"], "structures_ang": {"the separate cluster": ["O 0.322 1.838 3.271", "In 0.537 1.237 1.348", "O 1.541 2.060 -0.217", "O 1.267 -0.824 1.585", "O -1.245 0.577 0.370", "In -0.916 -0.709 -1.333", "O 0.227 0.681 -2.341", "O 0.391 -2.078 -0.445", "O -2.656 -1.521 -2.023", "H 0.375 2.805 3.319", "H 1.168 1.620 -1.017", "H 0.954 -1.406 0.780", "H 2.234 -0.898 1.639", "H 0.788 0.245 -3.000", "H -0.058 -2.907 -0.220", "H -1.901 0.219 0.989", "H -3.028 -0.939 -2.705"], "the reactants' complex": ["O -2.711 -2.162 1.675", "In -1.357 -0.676 1.035", "O -0.102 -0.846 2.757", "O -2.252 -0.223 -0.849", "O -0.116 1.109 0.643", "In 1.916 0.984 -0.003", "O 2.203 -0.284 1.870", "O 3.592 2.003 0.658", "O 1.834 -0.776 -1.170", "O -0.228 1.134 -3.222", "N -0.374 -0.177 -2.735", "O 1.480 2.207 -1.729", "O 0.045 -2.220 0.022", "O -2.724 0.932 2.123", "H 0.804 -1.743 -0.453", "H 1.283 -0.541 2.285", "H -2.961 -0.856 -1.037", "H -3.402 -2.275 1.006", "H 2.694 0.195 2.555", "H -0.148 -1.745 3.112", "H 0.468 1.608 -2.585", "H 2.699 -1.144 -1.404", "H -2.206 1.683 2.458", "H 0.526 -0.504 -2.291", "H -0.596 -0.786 -3.531", "H -0.585 1.677 0.013", "H 1.197 3.094 -1.460", "H -1.167 -0.231 -1.999", "H -0.429 -2.709 -0.668", "H 3.790 2.707 0.023", "H -3.174 0.565 2.903"], "saddle 1": ["O 1.063 0.888 1.723", "In -0.287 -0.950 1.946", "O -1.883 0.696 2.097", "O -1.567 -2.619 2.102", "O -0.667 -0.931 -0.179", "In -0.640 0.789 -1.480", "O -0.442 2.809 -2.753", "O -2.077 1.729 -0.259", "O 1.282 1.319 -0.798", "O 2.385 -0.999 -1.196", "N 1.500 -1.333 -2.274", "O 0.362 -0.847 3.937", "O -1.429 0.001 -3.215", "O 1.625 -2.045 1.212", "H 0.679 1.657 2.172", "H -2.754 0.338 2.331", "H -0.369 3.606 -2.201", "H -1.554 -2.948 3.012", "H -1.221 2.959 -3.313", "H -2.027 2.695 -0.311", "H 1.616 2.143 -1.180", "H -1.995 1.144 1.180", "H 2.133 -0.048 -1.005", "H 1.016 -2.185 -1.978", "H 2.106 -1.603 -3.054", "H 1.190 1.161 0.754", "H -0.075 -1.548 4.442", "H -0.857 -0.734 -3.482", "H -1.422 -1.505 -0.374", "H 2.382 -1.942 1.812", "H 1.928 -1.697 0.330"], "intermediate 1": ["O 1.153 0.459 2.826", "In -0.368 -0.911 2.201", "O -1.878 0.550 2.112", "O -0.166 -2.429 3.588", "O 0.614 -0.947 0.295", "In 0.547 0.804 -1.012", "O 1.047 2.563 -2.118", "O 1.626 1.778 0.713", "O -1.321 1.693 -0.111", "O 3.200 1.204 -2.599", "N 2.664 0.159 -1.804", "O -1.918 -2.332 1.209", "O -0.681 -0.183 -2.434", "O -2.638 -1.346 -1.134", "H 1.437 1.301 1.618", "H -2.752 0.135 2.065", "H 0.466 2.631 -2.890", "H 0.551 -2.193 4.196", "H 0.845 1.002 3.567", "H 1.374 2.707 0.829", "H -1.600 1.246 0.775", "H -2.077 1.592 -0.711", "H 2.459 1.892 -2.566", "H 3.326 -0.019 -1.041", "H 2.643 -0.688 -2.382", "H -1.579 -3.232 1.084", "H -2.178 -2.002 0.295", "H -0.156 -0.807 -2.957", "H 0.296 -1.705 -0.219", "H -3.060 -1.983 -1.729", "H -1.878 -0.937 -1.664"], "saddle 2": ["O -3.087 1.807 -1.745", "In -1.392 0.576 -1.911", "O 0.085 2.193 -1.309", "O -1.054 0.795 -3.967", "O -1.519 -0.165 0.125", "In -0.090 0.096 1.725", "O -1.346 -0.156 3.361", "O 0.300 2.099 1.227", "O 1.634 0.224 3.252", "O 1.487 -0.883 0.293", "N 0.840 -1.902 1.111", "O 3.665 -0.114 1.556", "O 0.369 -0.856 -1.987", "O -2.691 -1.348 -2.372", "H -3.351 1.871 -0.815", "H 0.235 2.192 -0.288", "H 0.956 2.044 -1.710", "H -2.424 -0.060 0.458", "H -2.243 -0.344 3.048", "H 1.151 2.388 1.589", "H 1.592 -0.473 3.926", "H 2.501 0.097 2.773", "H -1.646 1.480 -4.312", "H 1.567 -2.410 1.627", "H 0.383 -2.576 0.487", "H 4.266 -0.860 1.702", "H 2.931 -0.466 0.969", "H 1.017 -0.603 -2.662", "H 0.871 -0.876 -1.086", "H -2.463 -2.094 -1.792", "H -2.545 -1.676 -3.275"], "intermediate 2": ["O -2.005 0.232 1.904", "In -1.402 -1.414 0.744", "O 0.392 -1.687 2.177", "O -1.792 -3.415 1.111", "O 0.236 -0.802 -0.514", "In 1.251 1.141 -0.104", "O 1.578 0.559 1.923", "O 2.183 2.999 -0.309", "O 0.540 1.492 -2.300", "O 3.032 0.012 -0.779", "N 2.883 -1.366 -0.629", "O -2.827 -0.949 -0.777", "O -0.783 2.020 0.445", "O -2.101 1.303 -1.859", "H -1.249 1.395 1.096", "H 0.124 -1.833 3.097", "H -2.597 -3.670 0.637", "H -2.839 1.704 -2.339", "H 1.183 1.208 2.524", "H 0.890 -0.782 2.155", "H -2.880 -1.674 -1.418", "H 0.777 2.380 -2.611", "H -1.615 0.170 2.789", "H 3.311 -1.865 -1.422", "H 1.860 -1.593 -0.589", "H -0.074 -0.809 -1.433", "H -2.426 0.408 -1.496", "H 3.332 -1.702 0.237", "H -1.352 1.969 -0.360", "H 2.823 3.114 0.409", "H -0.455 1.455 -2.307"], "saddle 3": ["O -2.155 0.280 1.372", "In -1.152 -1.476 0.839", "O 0.377 -1.125 2.463", "O -1.758 -3.331 1.495", "O 0.458 -1.264 -0.458", "In 1.219 1.587 -0.244", "O 1.389 1.099 1.812", "O 1.991 3.498 -0.552", "O 0.330 1.082 -2.089", "O 3.067 0.435 -0.588", "N 3.032 -0.860 -0.065", "O -2.627 -1.677 -0.916", "O -0.904 2.248 0.295", "O -2.200 0.453 -2.409", "H -1.435 1.476 0.716", "H -0.010 -1.049 3.349", "H -1.226 -3.591 2.262", "H -3.064 0.257 1.036", "H 0.927 1.776 2.329", "H 0.808 -0.201 2.245", "H -2.478 -2.481 -1.439", "H 0.996 0.869 -2.759", "H -2.387 0.355 -3.354", "H 2.036 -1.240 -0.167", "H 3.302 -0.869 0.930", "H 0.217 -0.761 -1.258", "H -2.486 -0.904 -1.545", "H 3.692 -1.461 -0.576", "H -1.397 2.499 -0.502", "H 2.661 3.684 0.122", "H -1.224 0.691 -2.346"], "the products' complex": ["O -2.017 0.245 1.229", "In -1.070 -1.553 0.724", "O 0.466 -1.157 2.344", "O -1.766 -3.326 1.514", "O 0.468 -1.608 -0.668", "In 1.262 1.708 -0.232", "O 1.409 1.141 1.801", "O 2.035 3.563 -0.718", "O 0.306 0.887 -1.923", "O 3.026 0.418 -0.544", "N 2.923 -0.841 0.056", "O -2.662 -1.725 -0.949", "O -0.851 2.356 0.363", "O -2.266 0.502 -2.318", "H -1.354 1.521 0.697", "H 0.078 -1.129 3.233", "H -1.216 -3.582 2.269", "H -2.931 0.234 0.908", "H 0.911 1.771 2.343", "H 0.857 -0.213 2.167", "H -2.523 -2.499 -1.517", "H 0.908 0.864 -2.682", "H -2.434 0.461 -3.271", "H 1.964 -1.281 -0.165", "H 3.033 -0.774 1.078", "H 0.344 -0.838 -1.268", "H -2.551 -0.920 -1.542", "H 3.670 -1.451 -0.300", "H -1.352 2.676 -0.404", "H 2.613 3.870 -0.002", "H -1.280 0.679 -2.223"], "saddle 4": ["O -0.317 -1.408 2.118", "In 0.837 -1.327 0.345", "O 1.776 0.397 1.240", "O -0.033 -3.382 -0.353", "O -0.862 -0.452 -0.729", "In -1.044 1.621 -1.288", "O -2.726 1.846 0.039", "O 2.034 -1.139 -1.385", "O 1.089 1.189 -2.103", "O -0.166 1.908 1.446", "N -1.185 1.184 2.090", "O -1.945 1.286 -3.157", "O -0.337 3.586 -1.245", "O 2.382 -2.795 1.282", "H -1.038 -2.049 2.024", "H 2.402 0.800 0.621", "H -0.523 -3.306 -1.190", "H 0.709 1.281 1.394", "H 0.647 -4.059 -0.513", "H 1.490 0.282 -1.870", "H -3.448 1.274 -0.263", "H 1.732 1.852 -1.808", "H -1.681 -0.700 -0.273", "H -2.034 1.316 1.459", "H -0.926 0.146 2.166", "H -1.351 1.574 3.026", "H 1.792 -1.811 -2.041", "H -0.893 4.101 -0.642", "H -2.112 2.137 -3.589", "H 3.283 -2.650 0.949", "H 2.446 -2.700 2.247"], "intermediate 3": ["O -1.171 -1.712 1.430", "In 0.373 -2.247 0.112", "O 1.828 -1.632 1.587", "O 0.944 -4.140 -0.461", "O 0.927 -0.571 -1.102", "In 0.419 1.456 -0.455", "O -2.435 -0.084 -2.039", "O -0.135 3.172 1.005", "O 2.219 2.409 -0.943", "O 1.398 0.798 1.499", "N 0.785 1.302 2.682", "O -1.381 -2.482 -1.405", "O -0.830 1.975 -2.087", "O -1.505 0.675 0.496", "H -0.825 -1.706 2.335", "H 2.735 -1.808 1.295", "H 1.744 -4.391 0.025", "H 1.627 -0.256 1.586", "H -1.844 0.712 -2.234", "H 0.130 2.712 1.861", "H -3.249 0.030 -2.550", "H 2.166 2.732 -1.855", "H 0.608 -0.693 -2.010", "H 0.107 0.601 3.002", "H 1.520 1.361 3.393", "H -1.769 -1.608 -1.690", "H 0.481 3.916 0.904", "H -0.285 2.167 -2.865", "H -1.101 -2.924 -2.222", "H -2.105 0.462 -0.251", "H -1.380 -0.227 0.956"], "saddle 5": ["O 1.298 -0.458 -3.351", "In 1.268 0.189 -1.366", "O 1.786 0.428 0.719", "O 0.732 2.251 -1.480", "O -0.695 -0.564 -0.819", "In -2.013 0.298 0.683", "O -1.174 2.353 0.204", "O -2.390 -1.916 1.356", "O -2.954 1.053 2.406", "O -0.191 -0.058 2.006", "N -0.061 -1.409 2.458", "O 2.105 -1.971 -0.926", "O -3.675 0.391 -0.607", "O 3.556 0.725 -1.647", "H 0.864 0.209 -3.903", "H 2.084 1.332 0.901", "H 0.429 2.485 -2.369", "H 0.787 0.222 1.408", "H -0.843 2.817 0.989", "H -1.546 -1.984 1.919", "H -0.404 2.355 -0.489", "H -3.847 1.343 2.169", "H -1.192 -0.806 -1.615", "H 0.201 -1.361 3.447", "H 0.742 -1.818 1.965", "H 1.548 -2.669 -1.310", "H -3.132 -1.965 1.979", "H -3.461 -0.049 -1.443", "H 2.127 -2.160 0.026", "H 3.944 0.281 -2.419", "H 4.108 0.457 -0.893"]}, "run_times": ["search by a learned potential (OrbMol-v2) plus a model of solvation (31 atoms): 619 s on 32 vCPUs (AMD EPYC).", "convergence of saddles, with the descents to their ends, by B3LYP-D4 in C-PCM water, in PySCF, 14 runs (31 atoms): 638 to 1,221 s each on 16 vCPUs (AMD EPYC, Intel Xeon).", "relaxation of the lowest candidates by B3LYP-D4 in C-PCM water, in PySCF, 11 runs (31 atoms): 110 to 1,126 s each on 16 vCPUs (AMD EPYC, Intel Xeon).", "search by a learned potential (OrbMol-v2) plus a model of solvation, 11 runs (5 to 31 atoms): 11 to 2,539 s each on 16 vCPUs (AMD EPYC, Intel Xeon).", "vibrations by B3LYP-D4 in C-PCM water, in PySCF, 12 runs (31 atoms): 925 to 1,465 s each on 32 vCPUs (AMD EPYC, Intel Xeon).", "def2-TZVPD single points in PySCF, in four functionals in SMD water, and in ωB97M-V also in C-PCM and a vacuum, 22 runs (31 atoms): 932 to 1,392 s each on 8 vCPUs (AMD EPYC, Intel Xeon).", "relaxation of the lowest candidates by B3LYP-D4 in C-PCM water, in PySCF, 2 runs (17 atoms): 216 to 218 s each on 8 vCPUs (AMD EPYC, Intel Xeon).", "vibrations by B3LYP-D4 in C-PCM water, in PySCF, 2 runs (17 atoms): 328 to 355 s each on 16 vCPUs (AMD EPYC).", "def2-TZVPD single points in PySCF, in four functionals in SMD water, and in ωB97M-V also in C-PCM and a vacuum, 9 runs (5 to 17 atoms): 28 to 475 s each on 4 vCPUs (AMD EPYC, Intel Xeon).", "relaxation of the lowest candidates by B3LYP-D4 in C-PCM water, in PySCF, 7 runs (5 to 14 atoms): 19 to 199 s each on 4 vCPUs (AMD EPYC, Intel Xeon).", "vibrations by B3LYP-D4 in C-PCM water, in PySCF, 7 runs (5 to 14 atoms): 11 to 271 s each on 4 vCPUs (AMD EPYC, Intel Xeon).", "search by a learned potential (OrbMol-v2) plus a model of solvation, 2 runs (5 to 10 atoms): 72 to 211 s each on 4 vCPUs (AMD EPYC)."]}